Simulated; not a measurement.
{"formula": "C15H16N2O3S", "space_group": "P-1", "property": "band gap", "method": {"name": "HSE06, without phonons or spin–orbit coupling, but for the values that name the coupling", "program": "dft", "known_error": ""}, "notes": ["HSE06's band edges were sought on its k-mesh, at points where the ground state's bands lie at or near their edges, and where its own levels pointed to a narrower gap. So a place that symmetry doesn't fix is usually taken from those bands, and is only rough.", "Coordinates of k are in the reciprocal axes of the conventional cell."], "structure": {"cell": {"a": 7.979, "b": 8.202, "c": 12.876, "alpha": 70.69, "beta": 77.22, "gamma": 61.92}, "sites": [["C", "2i", 0.0414, 0.4844, 0.2277], ["C", "2i", 0.0695, 0.3572, 0.1698], ["C", "2i", 0.1294, 0.6071, 0.1864], ["C", "2i", 0.1862, 0.3504, 0.071], ["C", "2i", 0.2434, 0.6035, 0.0876], ["C", "2i", 0.2713, 0.4773, 0.029], ["C", "2i", 0.2648, 0.052, 0.4183], ["C", "2i", 0.3123, 0.0231, 0.8893], ["C", "2i", 0.3015, 0.7955, 0.598], ["C", "2i", 0.3265, 0.1686, 0.9286], ["C", "2i", 0.3294, 0.4319, 0.4723], ["C", "2i", 0.3794, 0.8639, 0.4944], ["C", "2i", 0.411, 0.4993, 0.3703], ["C", "2i", 0.4052, 0.6165, 0.6657], ["C", "2i", 0.4341, 0.2514, 0.538], ["H", "2i", 0.0478, 0.5116, 0.6954], ["H", "2i", 0.0035, 0.2593, 0.2013], ["H", "2i", 0.139, 0.1335, 0.0588], ["H", "2i", 0.1513, 0.1485, 0.464], ["H", "2i", 0.1583, 0.8848, 0.6261], ["H", "2i", 0.1944, -0.0118, 0.9309], ["H", "2i", 0.186, 0.5205, 0.5], ["H", "2i", 0.1998, 0.0289, 0.3613], ["H", "2i", 0.3122, 0.6989, 0.0568], ["H", "2i", 0.2944, 0.0788, 0.8009], ["H", "2i", 0.3583, 0.4759, 0.952], ["H", "2i", 0.3439, 0.5633, 0.7459], ["H", "2i", 0.354, 0.1227, 0.3688], ["H", "2i", 0.3682, 0.1994, 0.6167], ["H", "2i", 0.4017, 0.7329, 0.2406], ["H", "2i", 0.4462, 0.8933, 0.9002], ["O", "2i", 0.0286, 0.2478, 0.6472], ["O", "2i", 0.0738, 0.9486, 0.1822], ["O", "2i", 0.4391, 0.2389, 0.8823], ["N", "2i", 0.2083, 0.2163, 0.0186], ["N", "2i", 0.3151, 0.6883, 0.303], ["S", "2i", 0.1069, 0.7641, 0.2599]], "relaxed_in": "r²SCAN+rVV10", "starting_structure": "a measured one from the Crystallography Open Database"}, "values": {"band_gap_eV": 3.73, "gap_type": "indirect, but nearly direct", "valence_top_at": "zone-boundary point k = (0.5, 0.5, 0)", "conduction_bottom_at": "Γ", "least_direct_gap_eV": 3.75, "least_direct_gap_at": "near k = (0.44, 0.33, −0.22)", "band_gap_with_spin_orbit_eV": 3.73}, "ground_state": {"method": "r²SCAN+rVV10", "program": "dft", "energy_above_hull_meV_per_atom": 187, "band_gap_eV": 3.0, "magnetic_order": "none"}, "notes_on_the_results": {"notes": ["Spin–orbit coupling doesn't change the gap in r²SCAN on this structure, and so is taken not to change HSE06's.", "The remaining notes are on the crystal's structure and ground state.", "Its volume ends 6% smaller than in the measured structure from which it began. The calculation leaves out thermal and zero-point expansion."]}, "run_times": {"this_property": ["HSE06 single point with band energies (74 atoms, 18 k-points, bands at 7 k-points): 94 s on 32 vCPUs (Intel Xeon).", "r²SCAN single point, 2 runs (74 atoms): 26 s (18 k-points) and 36 s (75 k-points) on 16 vCPUs.", "r²SCAN single point with band energies, 2 runs (74 atoms, 18 k-points): 25 s (bands at 30 k-points) and 47 s (bands at 95 k-points) on 16 vCPUs (Intel Xeon).", "r²SCAN+SOC single point with band energies (74 atoms, 18 k-points, with a search for the band edges over many further k-points): 44 s on 16 vCPUs (Intel Xeon).", "Together these used 98 vCPU-minutes.", "Of these, the runs added for a study of the band edges with spin–orbit coupling (methods run: r²SCAN, r²SCAN+SOC) used 47 vCPU-minutes.", "A calculation may also rest on runs that weren't added for it."]}}